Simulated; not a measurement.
{"formula": "Y2Ni2Ir2P3", "space_group": "I-4m2", "property": "plasma frequency and Fermi velocity", "method": {"name": "r²SCAN", "program": "The DFT code and BoltzTraP2 26.3.1", "known_error": "In our tests on 28 metals, its plasma frequencies missed the measured ones by 13% in the median and were mostly too high, most of all in the magnets Fe and FeSn, at 1.7 and 2.6 times the measured."}, "notes": ["BoltzTraP2 interpolated the bands from 157 irreducible k-points. The sums over the Fermi surface are at 300 K, without spin–orbit coupling. The plasma frequency is Drude's, unscreened. All electrons are taken to have one mean free path λ, which isn't calculated. Correlations that make electrons heavier are left out."], "structure": {"cell": {"a": 3.956, "c": 18.133}, "sites": [["Y", "4e", 0, 0, 0.1302], ["Ni", "4e", 0, 0, 0.3015], ["Ir", "4f", 0, 0.5, 0.4993], ["P", "2c", 0, 0.5, 0.25], ["P", "4e", 0, 0, 0.4204]], "relaxed_in": "r²SCAN", "starting_structure": "a calculated one, made by putting other elements into a structure from the Materials Project or the Crystallography Open Database and relaxing it with the learned potential PET-OMat"}, "values": {"plasma_frequency_eV": 2.76, "rms_fermi_velocity_1e5_m_per_s": 3.22, "resistivity_times_mean_free_path_1e-16_ohm_m2": 24.3, "lowest_plasma_frequency_eV": 1.47, "highest_plasma_frequency_eV": 3.21, "resistivity_times_mean_free_path_along_best_axis_1e-16_ohm_m2": 19.2, "resistivity_times_mean_free_path_along_worst_axis_1e-16_ohm_m2": 51.3}, "ground_state": {"method": "r²SCAN", "program": "dft", "energy_above_hull_meV_per_atom": 0, "magnetic_order": "none"}, "notes_on_the_results": {"notes": ["The plasma frequency is 3.21 eV in the ab plane and 1.47 along c, with a root mean square of 2.76. On their own k-mesh, these sums have 0.44 states per eV and atom at the Fermi level.", "The resistivity times λ is 19.2 × 10⁻¹⁶ Ω m² in the ab plane and 51.3 along c, with a harmonic mean of 24.3."]}, "run_times": {"this_property": ["r²SCAN single point with band energies (9 atoms, 400 k-points, bands at 65 k-points): 25 s on 4 vCPUs (AMD EPYC).", "r²SCAN single point with band energies, 2 runs (9 atoms, 400 k-points): 16 s (bands at 157 k-points) and 20 s (bands at 320 k-points) on 16 vCPUs (AMD EPYC).", "BoltzTraP2, band interpolation and Boltzmann transport, 2 runs (9 atoms, 3 bands): 3 s (65 irreducible k-points) and 9 s (157 irreducible k-points) on 4 vCPUs (Intel Xeon).", "Together these used 12 vCPU-minutes."]}}